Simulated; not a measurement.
{"formula": "PtAuIn2", "space_group": "P-3m1", "property": "surface energy and work function", "of": {"face": "(1 0 -1 0)", "termination": "In, with PtAu at 1.23 Å beneath it as cut"}, "method": {"name": "r²SCAN on a slab", "program": "dft", "known_error": "In our r²SCAN tests, work functions were 0.2 eV too low on average and up to 0.7 (37 faces of 16 crystals), and five elements' mean surface energies within 21% of measurement; compounds' are untested."}, "notes": ["The surface stress is rough: in our test on one face of a metal, it went from 0.8 to 1.9 N/m with the mesh and the thickness.", "The cut breaks 8.6 Au–In (2.87 Å), 8.6 In–In (3.51 Å) and 8.6 Pt–In (2.76 Å) bonds per nm², for the two new faces together.", "The slab is bare and stoichiometric. A learned potential (PET-OMat) chose its cut and starting positions, from which r²SCAN relaxed it. A reconstruction may have been missed, and no other thickness was tried.", "The values leave out spin–orbit coupling."], "values": {"surface_energy_J_per_m2": 0.79, "work_function_eV": 4.03, "tensile_surface_stress_averaged_over_directions_N_per_m": -0.5, "outer_atoms_move_out_from_slab_middle_A": {"In": -0.22}}, "structure": {"cell": {"a": 4.249, "c": 5.471}, "sites": [["Pt", "1a", 0, 0, 0], ["Au", "1b", 0, 0, 0.5], ["In", "2d", "1/3", "2/3", 0.2293]], "relaxed_in": "r²SCAN", "starting_structure": "a guess, made by putting other elements into another crystal's structure, and relaxing or resizing it with learned potentials", "slab": {"atoms": 16, "thickness_A": 14.7, "surface_cell": {"a": 4.25, "b": 5.47, "gamma": 90.0}}}, "ground_state": {"method": "r²SCAN", "program": "dft", "energy_above_hull_meV_per_atom": 0, "magnetic_order": "none"}, "run_times": {"this_property": ["The learned potential PET-OMat, first guess at the structure, which DFT may not use (4 atoms): 10 s on 4 vCPUs (AMD EPYC).", "The learned potential PET-OMat, screening and relaxations of candidate slabs, 3 runs (at most 112 atoms): from 24 s (1 face) to 2.4 min (12 faces) on 16 vCPUs, summing to 3.3 min.", "r²SCAN relaxation in a fixed cell, 5 runs (cell with vacuum): from 24 s (16 atoms, 63 k-points, 4 steps) to 2.5 min (40 atoms, 30 k-points, 5 steps) on 16 vCPUs (Intel Xeon), summing to 6.4 min.", "r²SCAN single point, 6 runs: from 26 s (8 atoms, 1,248 k-points) to 2.9 min (40 atoms, 56 k-points, cell with vacuum) on 16 vCPUs, summing to 7.0 min.", "r²SCAN single point, 4 runs: from 18 s (4 atoms, 2,028 k-points) to 74 s (4 atoms, 2,288 k-points) on 4 vCPUs (Intel Xeon), summing to 3.2 min.", "Together these used 4.7 vCPU-hours.", "These runs were for 5 cuts of its faces together."]}}